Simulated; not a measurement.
{"property": "how strain changes a hop's barrier", "host": "fcc Ag", "formula": "Ag", "defect": "Sn on a site of Ag paired with a vacancy of Ag", "symbol": "Sn_Ag–v_Ag", "method": "Plane-wave PAW DFT, in a supercell of 108 sites with 4×4×4 k-points, Methfessel–Paxton smearing of 0.2 eV and the defect's own symmetry, at 0 K and without vibrations, dispersion or spin–orbit coupling. The starts are the lowest form and the highest saddle of the lowest path for long-range travel that a search with elastic bands had found in r²SCAN, without strain and with an older build. That path keeps the vacancy within 4.2 Å of the guest. PBEsol relaxed the atoms to 0.005 eV/Å without strain, and to 0.01 at each strain of the series. The saddle, to twice those forces, came from a minimum-mode search on 2×2×2 k-points that tested its curvature and order once but not its ends, and was mostly followed by relaxations across that mode and our own Newton steps along it. r²SCAN and RPBE each moved the atoms again, without strain. Each method has its own lattice and elastic constants, and its cutoff's middle is 390 eV in PBEsol, 450 eV in r²SCAN and 390 eV in RPBE. Each relaxed cell was searched for lower electronic states of that symmetry. A strained one starts from the unstrained structure and magnetic order, so another form may come lower under strain. Dipoles come from the stress less the perfect supercell's, averaged over the defect's own symmetry.", "known_error": "This kind missed its check against measurements. The main methods missed five measured migration volumes, all small and four of them in metals, by 93% of their mean size on average, and one in its sign. PBEsol came within 15% on average of ten activation volumes of diffusion in Cu, Ag, Au and Al, but those are mostly the vacancy's formation. Five interstitials' anisotropies at rest in bcc metals came within 4% on average, though four were measured only as one range. No compound or saddle's anisotropy was checked. The k-mesh suits the barrier and the migration volume, in which its error mostly cancels, but is coarse for each state's own relaxation volume and dipole. ", "definitions": "Strain and stress are positive in tension. The conventional cell's a lies along x and its b in the plane of x and y, and tensors are listed as xx, yy, zz, yz, xz and xy. The elastic dipole is minus the formation energy's slope in the strain, with the atoms' chemical potentials fixed. The relaxation volume is that energy's slope in the pressure, where 1 Å³ is 6.24 meV/GPa. It's the crystal's change of volume at a fixed number of sites. An atom's listed neighbours are only its nearest, and may leave out bonds that are over about a tenth longer. So these volumes and the series leave out the new site that a vacancy's atom may take elsewhere, which its formation volume and enthalpy would include. The barrier is the saddle's energy over the lowest form's, which needn't lie beside it, and leaves out the defect's formation. The migration dipole is the saddle's less the mean over the lowest form's orientations, and a positive migration volume means that pressure raises the barrier. Under biaxial strain the crystal is a film on the named plane with a free face, and under uniaxial stress a bar along the named direction with free sides, both by linear elasticity. Slopes are for the printed orientation under each equivalent plane or direction. The series takes at each sign the one that lowers the energy most, as if the defect could turn, and does so for the form and the saddle separately, so it gives the easiest copy of this hop, which needn't be enough for long-range travel. The barrier's slopes hold only while a strain splits the lowest form's orientations by less than kT.", "notes": ["In this host even 6×6×6 k-points leave a solute's relaxation volume somewhat uncertain. ", "Another saddle on the path lay within 0.15 eV of this one, and could become the highest under strain.", "Another form lay within 0.15 eV of the lowest, and could fall below it under strain."], "host_crystal": {"space_group": "Fm-3m", "a_b_c_Å": {"PBEsol": [4.054, 4.054, 4.054], "r²SCAN": [4.105, 4.105, 4.105], "RPBE": [4.211, 4.211, 4.211]}, "volume_per_atom_Å3": {"PBEsol": 16.65, "r²SCAN": 17.29, "RPBE": 18.67}, "bulk_modulus_GPa": {"PBEsol": 119, "r²SCAN": 103, "RPBE": 74}, "elastic_constants_in_PBEsol_GPa": {"C11": 144, "C12": 106, "C44": 53}}, "lowest_form": {"structure_in_PBEsol": {"point_group_within_0.04_Å": "mm2", "in_words": "One Sn has 11 Ag at 2.84 to 2.97 Å, and lies on a site of Ag, which in the perfect crystal has 12 neighbours at a mean 2.87 Å. A site of Ag, which in the perfect crystal has 12 neighbours at a mean 2.87 Å, is empty, with 1 Sn at 2.75 Å and 11 Ag at 2.83 to 2.86 Å from its middle.", "nearest_atoms_Å": ["Sn 0.97 -0.97 0.00", "Ag -2.99 -1.03 0.00", "Ag 1.03 2.99 0.00", "Ag -1.00 -1.03 2.04", "Ag 1.03 1.00 2.04", "Ag -2.98 2.98 0.00", "Ag -2.98 0.98 2.01", "Ag -0.98 2.98 2.01", "Ag -1.00 -1.03 -2.04", "Ag 1.03 1.00 -2.04", "Ag -2.98 0.98 -2.01", "Ag -0.98 2.98 -2.01", "Ag 3.09 1.00 0.00", "Ag -1.00 -3.09 0.00", "Ag 3.09 -1.05 2.04", "Ag 1.05 -3.09 2.04", "Ag 3.09 -1.05 -2.04", "Ag 1.05 -3.09 -2.04", "Ag 3.08 -3.08 0.00"]}, "Bader_charges_and_volumes_in_PBEsol": "Sn +0.47 e and 19.6 Å³", "elastic_dipole_eV": {"PBEsol": [-0.4, -0.4, 0.0, 0.0, 0.0, 0.1], "r²SCAN": [0.0, 0.0, 0.4, 0.0, 0.0, 0.1], "RPBE": [0.4, 0.4, 0.7, 0.0, 0.0, 0.1]}, "relaxation_volume_Å3": {"PBEsol": -0.3, "r²SCAN": 0.2, "RPBE": 1.1}}, "saddle": {"structure_in_PBEsol": {"point_group_within_0.04_Å": "m", "in_words": "One Sn has 12 Ag at 2.83 to 3.07 Å, and lies 0.17 Å from a site of Ag, which in the perfect crystal has 12 neighbours at a mean 2.87 Å. One Ag lies between the sites, with 4 Ag at 2.64 to 2.68 Å. A site of Ag, which in the perfect crystal has 12 neighbours at a mean 2.87 Å, is empty, with 7 Ag at 2.75 to 2.84 Å and 4 Ag at 3.00 to 3.03 Å from its middle. A site of Ag, which in the perfect crystal has 12 neighbours at a mean 2.87 Å, is empty, with 1 Sn at 2.70 Å, 6 Ag at 2.76 to 2.87 Å and 4 Ag at 3.02 to 3.03 Å from its middle.", "nearest_atoms_Å": ["Sn 2.18 -0.70 0.00", "Ag -0.72 0.28 0.00", "Ag -1.78 1.27 2.21", "Ag -1.78 1.27 -2.21", "Ag 0.29 -0.83 2.21", "Ag 0.29 -0.83 -2.21", "Ag -3.65 1.17 0.00", "Ag -1.69 3.15 0.00", "Ag 0.21 -2.75 0.00", "Ag -3.72 -2.78 0.00", "Ag 2.27 3.22 0.00", "Ag 2.28 1.24 2.06", "Ag -3.72 -0.79 2.02", "Ag 0.27 3.21 2.02", "Ag 2.28 1.24 -2.06", "Ag -3.72 -0.79 -2.02", "Ag 0.27 3.21 -2.02", "Ag -1.74 -2.79 2.03", "Ag -1.74 -2.79 -2.03", "Ag 4.34 1.24 0.00"]}, "Bader_charges_and_volumes_in_PBEsol": "Sn +0.46 e and 18.9 Å³; Ag +0.01 e and 20.0 Å³", "elastic_dipole_eV": {"PBEsol": [0.1, -0.1, 5.8, 0.0, 0.0, -0.4], "r²SCAN": [0.3, 0.4, 5.7, 0.0, 0.0, -0.3], "RPBE": [0.7, 0.7, 5.4, 0.0, 0.0, -0.2]}, "relaxation_volume_Å3": {"PBEsol": 2.6, "r²SCAN": 3.3, "RPBE": 4.9}}, "hop": {"largest_moves_between_its_ends": "Ag by (2.0, 2.0, 0.0) Å", "barrier_eV": {"PBEsol": 0.76, "r²SCAN": 0.66, "RPBE": 0.56}, "migration_dipole_eV": {"PBEsol": [0.3, 0.2, 6.1, 0.0, 0.0, -0.4], "r²SCAN": [0.2, 0.3, 5.6, 0.0, 0.0, -0.3], "RPBE": [0.2, 0.2, 4.9, 0.0, 0.0, -0.2]}, "migration_volume_Å3": {"PBEsol": 2.9, "r²SCAN": 3.2, "RPBE": 3.9}, "slopes_of_the_barrier": {"meV_per_%_of_biaxial_strain": {"(1 1 1), (1 1 -1)": {"PBEsol": -29, "r²SCAN": -26, "RPBE": -23}, "(1 -1 -1), (1 -1 1)": {"PBEsol": -20, "r²SCAN": -19, "RPBE": -18}}, "meV_per_%_of_strain_under_uniaxial_stress": {"[1 0 0]": {"PBEsol": 24, "r²SCAN": 23, "RPBE": 19}, "[0 1 0]": {"PBEsol": 25, "r²SCAN": 22, "RPBE": 19}, "[0 0 1]": {"PBEsol": -59, "r²SCAN": -54, "RPBE": -47}}}, "classical_rates_with_an_assumed_prefactor_of_1e13_per_s": {"at_400_°C": {"log10_of_hops_per_s": {"PBEsol": 7.3, "r²SCAN": 8.0, "RPBE": 8.8}, "factor_at_1_GPa_of_pressure": {"PBEsol": 0.73, "r²SCAN": 0.71, "RPBE": 0.66}, "range_of_the_methods_in_decades": 1.5}}}, "agreement_of_the_methods": "Each of the defect's volumes and slopes has 3 methods. Of the 8 that aren't close to zero, they differ on the sign of 1 (the volume of the lowest form), and their range is a median 23% of the largest size.", "series_in_PBEsol": {"hydrostatic_pressure": {"volume_change_%": [-1.5, 0.0, 1.5], "pressure_GPa": [1.87, 0.0, -1.7], "lowest_form": {"mean_distance_from_Sn_to_its_11_nearest_Ag_Å": [2.884, 2.9, 2.916], "mean_distance_from_an_empty_site_of_Ag_to_its_neighbours_Å": [2.82, 2.837, 2.854]}, "saddle": {"mean_distance_from_Sn_to_its_12_nearest_Ag_Å": [2.915, 2.931, 2.948], "mean_distance_from_an_empty_site_of_Ag_to_its_neighbours_less_any_that_has_left_its_site_Å": [2.869, 2.885, 2.902]}, "barrier_eV": [0.797, 0.764, 0.732]}, "biaxial_strain_on_(1 1 1)_unless_another_is_named": {"strain_%": [-2.0, -1.0, 0.0, 1.0, 2.0], "stress_GPa": [-4.72, -2.18, 0.0, 1.84, 3.35], "volume_change_per_unit_strain": 1.12, "lowest_form": {"plane": ["(1 1 1)", "(1 1 1)", null, "(1 -1 -1)", "(1 -1 -1)"], "mean_distance_from_Sn_to_its_11_nearest_Ag_Å": [2.88, 2.89, 2.9, 2.914, 2.929], "mean_distance_from_an_empty_site_of_Ag_to_its_neighbours_Å": [2.811, 2.825, 2.837, 2.851, 2.866]}, "saddle": {"plane": ["(1 -1 -1)", "(1 -1 -1)", null, "(1 1 1)", "(1 1 1)"], "mean_distance_from_Sn_to_its_12_nearest_Ag_Å": [2.906, 2.919, 2.931, 2.943, 2.956], "mean_distance_from_an_empty_site_of_Ag_to_its_neighbours_less_any_that_has_left_its_site_Å": [2.862, 2.873, 2.885, 2.899, 2.913]}, "barrier_eV": [0.804, 0.784, 0.764, 0.731, 0.692]}, "uniaxial_stress_along_[1 0 0]_unless_another_is_named": {"strain_%": [-1.0, 0.0, 1.0], "stress_GPa": [-0.51, 0.0, 0.56], "volume_change_per_unit_strain": 0.15, "lowest_form": {"direction": ["[1 0 0]", null, "[0 0 1]"], "mean_distance_from_Sn_to_its_11_nearest_Ag_Å": [2.9, 2.9, 2.904], "mean_distance_from_an_empty_site_of_Ag_to_its_neighbours_Å": [2.835, 2.837, 2.839]}, "saddle": {"direction": ["[0 1 0]", null, "[0 0 1]"], "mean_distance_from_Sn_to_its_12_nearest_Ag_Å": [2.932, 2.931, 2.934], "mean_distance_from_an_empty_site_of_Ag_to_its_neighbours_less_any_that_has_left_its_site_Å": [2.883, 2.885, 2.887]}, "barrier_eV": [0.738, 0.764, 0.708]}}, "run_times": ["PBEsol relaxation and search for lower states of the perfect supercell, in the DFT code (108 atoms): 141 s on 16 vCPUs (AMD EPYC).", "PBEsol relaxation and search for lower states, in the DFT code (107 atoms): 569 s on 16 vCPUs (Intel Xeon 6975P-C).", "PBEsol relaxations and searches for lower states under strain of the perfect supercell, in the DFT code, 6 runs (108 atoms): 252 to 901 s each on 16 vCPUs (AMD EPYC).", "PBEsol relaxations and searches for lower states under strain, in the DFT code (107 atoms): 952 s on 16 vCPUs (AMD EPYC).", "PBEsol relaxations and searches for lower states under strain, in the DFT code, in which at least one calculation stopped for want of memory, 2 runs (107 atoms): 358 to 1,133 s each on 16 vCPUs (AMD EPYC, Intel Xeon).", "PBEsol relaxations and searches for lower states under strain, in the DFT code, 2 runs (107 atoms): 915 to 2,721 s each on 32 vCPUs (Intel Xeon).", "PBEsol saddle search, in the DFT code (107 atoms): 489 s on 16 vCPUs (AMD EPYC).", "PBEsol saddle search and search for lower states, in the DFT code, in which at least one calculation stopped for want of memory (107 atoms): 1,153 s on 16 vCPUs (Intel Xeon).", "PBEsol saddle search and search for lower states, in the DFT code (107 atoms): 526 s on 32 vCPUs (Intel Xeon).", "PBEsol saddle searches and searches for lower states under strain, in the DFT code, in which at least one calculation stopped for want of memory, 3 runs (107 atoms): 769 to 1,722 s each on 16 vCPUs (Intel Xeon).", "PBEsol saddle searches and searches for lower states under strain, in the DFT code, 3 runs (107 atoms): 605 to 1,895 s each on 32 vCPUs (AMD EPYC, Intel Xeon).", "PBEsol saddle searches and searches for lower states under strain, in the DFT code, in which at least one calculation stopped for want of memory (107 atoms): 718 s on 32 vCPUs (Intel Xeon).", "r²SCAN relaxation and search for lower states of the perfect supercell, in the DFT code (108 atoms): 236 s on 16 vCPUs (AMD EPYC).", "r²SCAN relaxation and search for lower states, in the DFT code (107 atoms): 603 s on 16 vCPUs (AMD EPYC).", "r²SCAN saddle search and search for lower states, in the DFT code, in which at least one calculation stopped for want of memory (107 atoms): 755 s on 16 vCPUs (Intel Xeon).", "r²SCAN saddle search and search for lower states, in the DFT code (107 atoms): 757 s on 32 vCPUs (AMD EPYC 9755).", "RPBE relaxation and search for lower states of the perfect supercell, in the DFT code (108 atoms): 69 s on 16 vCPUs (AMD EPYC).", "RPBE relaxation and search for lower states, in the DFT code (107 atoms): 347 s on 16 vCPUs (AMD EPYC).", "RPBE saddle search and search for lower states, in the DFT code, in which at least one calculation stopped for want of memory (107 atoms): 986 s on 16 vCPUs (AMD EPYC 9755).", "RPBE saddle search and search for lower states, in the DFT code (107 atoms): 459 s on 32 vCPUs (AMD EPYC 9755)."]}